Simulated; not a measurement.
{"formula": "Ca2LaZn3", "space_group": "Cmmm", "property": "relaxed structure and formation energy", "method": {"name": "r²SCAN", "program": "dft", "known_error": "On alloys and other crystals with few anions or none in our tests, it missed measured formation enthalpies by 0.05 eV per atom and volumes by 1.5% on average. Its competing phases and elements may have used any of our builds. Put on one zero, their energies agreed within 0.13 meV per atom in nine of ten, but about one magnetic run in fifty ended in another state."}, "notes": ["A learned potential took the relaxation's first steps, and DFT finished it. No distortion of lower symmetry was looked for, except any that an order of spins or orbitals brings, so the crystal may be unstable against one.", "The hull is built from a list of measured and predicted phases of these elements, in the same method. Most of those were relaxed by a learned potential and then loosely by DFT, which in a few left the potential's cell as it was.", "The states at the Fermi level are averaged over about 0.1 eV.", "A label such as Ca1 counts that element's sites, in the structure's order.", "The formation energy is relative to fcc Ca, double hcp La and hcp Zn.", "Our list of phases has no other structure of this formula, so none was compared."], "values": {"formation_energy_eV_per_atom": -0.272, "energy_above_hull_meV_per_atom": 27, "cohesive_energy_eV_per_atom": 2.36, "band_gap_eV": 0.0, "states_at_fermi_level_per_eV_per_atom": 0.67, "unenhanced_sommerfeld_coefficient_mJ_per_K2_per_mol_of_atoms": 1.58, "density_g_per_cm3": 4.56, "volume_Å3_per_atom": 25.19, "magnetic_order": "none", "dimensions_of_bonding": 3, "is_polar": false, "nearest_neighbours_Å": {"La–Zn": 3.16, "Ca–Zn": 3.18}, "neighbours": {"Ca1": "8 Zn (4 at 3.18 and 4 at 3.21 Å) and 6 Ca (2 at 3.66 and 4 at 3.72 Å)", "Ca2": "8 Zn (4 at 3.18 and 4 at 3.19 Å), 2 Ca at 3.66 Å and 4 La at 3.68 Å", "Ca3": "8 Zn (4 at 3.19, 2 at 3.20 and 2 at 3.22 Å), 2 La at 3.66 Å and 4 Ca (2 at 3.68 and 2 at 3.72 Å)", "La": "8 Zn (2 at 3.16, 4 at 3.20 and 2 at 3.25 Å), 4 Ca (2 at 3.66 and 2 at 3.68 Å) and 2 La at 3.76 Å", "Zn1": "2 La at 3.16 Å and 6 Ca (2 at 3.19, 2 at 3.21 and 2 at 3.22 Å)", "Zn2": "5 Ca (2 at 3.18, 2 at 3.19 and 1 at 3.20 Å) and 3 La (2 at 3.20 and 1 at 3.25 Å)"}, "shortest_distances_of_other_pairs_Å": {"Zn–Zn": 3.64}, "lowest_mixture_of_other_formulas": [{"formula": "CaLaZn2", "space_group": "Fm-3m", "share_of_atoms": 0.667, "formation_energy_eV_per_atom": -0.322, "structure_is_from": "the Materials Project"}, {"formula": "CaZn", "space_group": "Pnma", "share_of_atoms": 0.333, "formation_energy_eV_per_atom": -0.252, "structure_is_by_analogy": true}], "energy_above_that_mixture_meV_per_atom": 27}, "structure": {"cell": {"a": 5.243, "b": 15.737, "c": 7.326}, "sites": [["Ca", "2a", 0, 0, 0], ["Ca", "2d", 0, 0, 0.5], ["Ca", "4i", 0, 0.3319, 0], ["La", "4j", 0, 0.3358, 0.5], ["Zn", "4l", 0, 0.5, 0.2517], ["Zn", "8n", 0, 0.1652, 0.2491]], "relaxed_in": "r²SCAN", "before_relaxation": {"source": "a calculated one from the Alexandria database", "space_group": "Cmmm", "cell": {"a": 5.275, "b": 15.77, "c": 7.381}, "sites": [["Ca", "2a", 0, 0, 0], ["Ca", "2d", 0, 0, 0.5], ["Ca", "4i", 0, 0.332, 0], ["La", "4j", 0, 0.3355, 0.5], ["Zn", "4l", 0, 0.5, 0.2515], ["Zn", "8n", 0, 0.1651, 0.2501]]}}, "notes_on_the_results": {"notes": ["No lower state came from starting with parallel spins."]}, "run_times": {"relaxation_and_ground_state": ["The learned potential PET-MAD, first guess at the structure, which DFT may not use (12 atoms): 14 s on 4 vCPUs (AMD EPYC).", "r²SCAN single point, 4 runs (12 atoms): from 11 s (120 k-points, light settings) to 54 s (36 k-points, spin-polarised) on 4 vCPUs, summing to 2.0 min.", "r²SCAN single point (12 atoms, 320 k-points): 12 s on 16 vCPUs (AMD EPYC).", "r²SCAN relaxation (12 atoms, 144 k-points, 5 steps): 12 s on 16 vCPUs (AMD EPYC).", "r²SCAN single point with band energies (12 atoms, 144 k-points, bands at 134 k-points): 16 s on 16 vCPUs (AMD EPYC).", "Together these used 20 vCPU-minutes."]}}